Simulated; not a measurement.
{"formula": "Sr2OBrCl", "space_group": "C2/m", "property": "electric field gradients and quadrupole couplings", "method": {"name": "r²SCAN+rVV10", "program": "dft", "known_error": "In our tests on 74 crystals, 83 quadrupole couplings of various elements lay typically 10% from the measured ones, and within 25% four times in five, though small ones can be far off."}, "notes": ["The gradients are for atoms at rest. Vzz is the tensor's principal value of largest size. A coupling is the size of eQVzz/h, for the isotope's tabulated quadrupole moment Q (Stone, IAEA, INDC(NDS)-0833, 2021). A site's number counts its element's sites in the structure's order.", "The remaining notes are on the crystal's structure and ground state.", "The gap in r²SCAN+rVV10 is typically 20 to 30% too narrow, by our tests."], "caution": "Some of these results are doubtful; see the notes after them.", "structure": {"cell": {"a": 15.252, "b": 4.113, "c": 10.916, "beta": 129.15}, "sites": [["Sr", "4i", 0.0183, 0, 0.3342], ["Sr", "4i", 0.318, 0, 0.9467], ["O", "4i", 0.1455, 0, 0.913], ["Br", "4i", 0.353, 0, 0.3614], ["Cl", "4i", 0.4125, 0, 0.7715]], "relaxed_in": "r²SCAN+rVV10", "starting_structure": "a calculated one from the Alexandria database"}, "values": {"sites": {"Sr1": {"Vzz_1e21_V_per_m2": -9.34, "asymmetry": 0.19, "isotope": "87Sr", "quadrupole_coupling_size_MHz": 68.9, "highest_NQR_line_MHz": 11.4}, "Sr2": {"Vzz_1e21_V_per_m2": 7.27, "asymmetry": 0.61, "isotope": "87Sr", "quadrupole_coupling_size_MHz": 53.6, "highest_NQR_line_MHz": 8.66}, "O": {"Vzz_1e21_V_per_m2": -1.38, "asymmetry": 0.48, "isotope": "17O", "quadrupole_coupling_size_MHz": 0.855, "highest_NQR_line_MHz": 0.246}, "Br": {"Vzz_1e21_V_per_m2": -4.79, "asymmetry": 0.91, "isotope": "79Br", "quadrupole_coupling_size_MHz": 35.7, "highest_NQR_line_MHz": 20.2}, "Cl": {"Vzz_1e21_V_per_m2": 2.42, "asymmetry": 0.41, "Vzz_axis": "towards a neighbouring Sr", "isotope": "35Cl", "quadrupole_coupling_size_MHz": 4.78, "highest_NQR_line_MHz": 2.46}}}, "ground_state": {"method": "r²SCAN+rVV10", "program": "dft", "energy_above_hull_meV_per_atom": 71, "magnetic_order": "none"}, "notes_on_the_results": {"notes": ["By Löwdin's projections, Cl's p orbital along the axis of Vzz holds 1.80 electrons, and the two across it 1.84 each on average. These counts move charge from anions to cations, so they compare only between sites with like neighbours, and to about 0.03 electron. In our tests an imbalance of under 0.2 electron followed the gradient poorly.", "Where the asymmetry is near 1, Vzz's sign and axis say little."]}, "run_times": {"this_property": ["r²SCAN+rVV10 single point with electric field gradients (10 atoms, 160 k-points): 12 s on 16 vCPUs (Intel Xeon).", "r²SCAN+rVV10 single point (10 atoms, 160 k-points): 10 s on 16 vCPUs (Intel Xeon).", "Together these used 5.9 vCPU-minutes."]}}